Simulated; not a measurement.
{"film": "NbSi2", "face": "NbSi₂(10-12)", "precursor": "Nb(N(CH3)2)5", "co_reactants": ["SiH3Cl"], "about": "A calculated cycle of thermal atomic layer deposition (ALD), in growth on one face of the film itself, so it says nothing of nucleation on another material. Its values are calculated, and use a measurement only where they say so. The precursor and the process may never have been tried, and volatility wasn't calculated. * marks an adsorbed species, (g) a gas and (s) a solid. Formulas show which atoms are joined, and no multiple bonds.", "caveat": "In rev-vdW-DF2's tests of this slab with Cl, CO and an adatom, a finer k-mesh than the energies' moved an energy of adsorption by up to 0.006 eV (0.5%), a wider cell (where the site was the same) by 0.01 eV (1.0%), and more held layers by 0.03 eV (2.5%), where the percentages are of those energies' mean size.", "series": ["Thermal ALD on NbSi₂(10-12) with SiH3Cl, in which the metal's precursor changes", "Thermal ALD on NbSi₂(10-12) from Nb(N(CH3)2)5, in which the co-reactant changes", "Thermal ALD from Nb(N(CH3)2)5 and SiH3Cl, in which the film or its face changes"], "method": {"slab": "The slab was cut from the crystal at rev-vdW-DF2's lattice (a = 4.810, c = 6.607 Å), and is 7.6 Å thick, with its lowest 52% of atoms held and Si outermost. In rev-vdW-DF2 it had the lowest surface energy, by only 1 to 3%, of 24 endings of 6 low-index faces that aren't polar, each in its smallest cell, at chemical potentials midway between those of the film's equilibria with its two neighbouring solids.", "dft": "Plane-wave PAW DFT in our DFT code. Each adsorbed fragment and each step was calculated alone on a slab about 11 to 14 Å wide. Learned potentials proposed poses and paths, and rev-vdW-DF2 gave the structures and the adsorbates' harmonic vibrations. r²SCAN+rVV10, optB88-vdW and RPBE are single points on those. optB88-vdW is close kin to rev-vdW-DF2, so their agreement shows little. RPBE has no dispersion, and can leave a molecule unbound on those structures, which acts as a false barrier to its landing, so its kinetics means little for bulky precursors.", "network": "The steps were listed by rule: the loss of each ligand, the scissions of small fragments, chosen transfers of H and of ligands, and the ways to volatile products. A step outside that list may be faster. A metal complex or silane that any of our cycles doses is taken only in the pose in which it lands, even where a step makes it on the face. Some have a form that is lower by 0.2 to about 2 eV, so such a step can be far too slow. A larger ligand breaks down only by the one or two routes that a rough search with the learned potential PET-MAD found easiest, and takes H in one order. That choice matters: for one Ru precursor, adding other cycles' carbon fragments cut the growth 7 to 600 times, and the precursor's own deposition thousands of times.", "rates": "Harmonic transition-state theory, on the adsorbates' own modes less a saddle's lowest, with those under 50 cm⁻¹ raised to that, and ideal gases with their full entropy. There's no tunnelling, and equivalent paths count once. Diffusion and a molecule's landing in its adsorbed state are assumed to have no barrier. An atom joins or leaves a solid, with no barrier, as a bare adatom. On a flat face a lone one usually lies well above the solid, so the last ligand may leave more easily at a real step or island. A metal atom can also do so with one of the face's O, as at a kink, and in a further run with one halogen. Either can give etching, which may or may not be real. Where DFT's layers of a compound film's own elements, or of Al or Zn, gather into islands, atoms also pass straight between those and the solids, which can speed etching as well as growth, though a step's values are a lone adatom's. Other atoms first have to leave theirs.", "simulation": "Our own mean-field rate equations, with 15 sites a nm² and nothing fitted to measurements, ran from the clean face for up to 100 cycles. Residues can go on building up for thousands, so even a growth that isn't marked as still changing may later fall, or stop. By-products never return, one with a metal, Si or B but no C or H leaves no faster than its vapour pressure in that functional allows (where it isn't also a reactant, and the calculated solids and 100 Pa of O2 can make it up; RPBE's is often many powers of ten above the others', and can give false etching), and the face keeps its structure. In a cycle, residues stay on top and block the face, and a solid that their chemical potentials favour is only noted. The precursor was also run by itself, on the steps that all its cycles on this face share, and once more with its metal's carbides, nitrides, oxides and phosphides free to grow and one atomic layer of the film within reach. Any carbon of its own can also become graphite, with no barrier, in a third such run, and in no other. In those three its own O, and its N except on a nitride, are crowded as its other fragments are. No other solid has a surface of its own, so the model can miss the growth of an oxide that ends a real window. The cycles ended sooner only where they repeated exactly, or were very slow to integrate. Any others are marked as still changing if their deposit varied by over 5% plus 0.005 atoms a nm² in the last 30, unless they swing. A swing's mean can depend on the time steps. The metal and each calculated compound of the film's two elements can grow, with no barrier to nucleation or to mixing, though a bare metal atom reaches a compound only through its pure solid, and one atomic layer of the earlier film can react in each cycle, or in the whole of a reactant's run by itself. Many windows rest on that depth. Si or B that nothing takes up stays adsorbed, so its dose limits itself by assumption. Bare foreign adatoms that are under 1e-20 a site name no solid, unless the face also holds islands of them, or bare carbon chains.", "crowding": "A fragment's binding weakens as in DFT's layers of it, or of one with the same two or more atoms other than H, and steeply beyond the densest, which a small cell can make too sharp for a large ligand. Any other, and NH3, is raised by the layer's spreading pressure times its van der Waals footprint, and if it's volatile by at most its binding. Any attraction in DFT's layers is left out, unless single atoms gather into islands. A gas with a calculated vapour pressure counts as volatile above 1e-4 Pa, a sharp switch that can itself start or stop the growth. Only this cycle's own layers lend their curves, so another cycle on this face may crowd the same fragment differently. A molecule that may lie on top of the layer takes almost no room, so one that evaporates slowly can pile up past a layer. A metal complex's saddle is raised as its reactants are, and any other by the mean of its two sides. There are no hydrogen bonds between unlike species, so NH3 and H2O are hindered too much. In 5678 of our rev-vdW-DF2 calculations of a fragment or a saddle in a layer of another, made after this rule was chosen, the mean rise was 0.52 eV, and 0.80 eV by this rule, whose mean error was 0.50 eV (77% of the rises' mean size). 40% of those layers were of O, CO, Cl or F, and 75% on pure metals. A full layer can jam, since a step's products need their whole size in it, which can give a false lack of growth. Growth can be very sensitive to those sizes: making one residue 7% smaller cut one cycle's a hundredfold, and giving fragments that differ only in H their own sizes, in place of one, moved some onsets by over 200 K, in several functionals alike. The model also assumes that H crowds only H, that bare metal atoms crowd only each other, that a co-reactant's own O, N, halogen, Si, B, Al or Zn species crowd only each other (but for O beside a halide or oxide precursor), and that all the rest crowd each other. In DFT's layers those groups do crowd each other. The assumption stands in for a real layer's defects and for reactions on top of it, so the groups' amounts can add up to more than a real face holds. One further run has a single group. Where a layer was calculated in two cells, and its lone fragment binds more strongly in the wider one than in the narrower, that gain is left out, as is any smaller repulsion."}, "checks_against_measurements": ["This model missed our pass mark against published processes (70% of each outcome right, and temperatures within 50 K, better than guessing their median and 75% in order). So did an earlier version, whose cases guided its changes. It ran at its own doses, on flat faces, and is fitted to no case, but wasn't built blind to any. Growth counted, self-limited or not, at any temperature that the paper tried, unless one foreign solid stayed favoured. The figures are rev-vdW-DF2's. Its new cases are too few for a pass. Of 6 processes that grew the metal, it grew it in 3, but all of those are just old cases with one more dose. In 6 that grew an oxide or a nitride, it grew no metal, but nothing else either. For 7 precursors, its temperatures of decomposition were a mean 219 K from the published ones (42% of the absolute temperature; +162 K with its sign), or 120 K (23%; +40 K) if their carbon can become graphite, against 85 K for guessing their median. Many of the published ones are only upper bounds, and one is disputed. On the old cases, which are no test of the changes, it grew the metal in 19 of the 24 that did (RPBE in 4, and rev-vdW-DF2 in 2 if every adsorbate crowds every other), and wrongly in 3 of the 11 that didn't. It was off by 78 K (16%; +58 K) in 18 lowest reported temperatures of growth, against 47 K for guessing, and by 267 K (50%; +255 K) in 8 of decomposition, or 126 K (24%; +37 K) with graphite, against 86 K. Temperatures outside 50 to 650 °C count as those ends, and without graphite 9 of the 15 precursors didn't decompose below 650 °C. Most of the processes that grew the metal burn the ligands of Ru, Rh or Ir, and none confirms the model's growth from a chloride, or of a silicide or an aluminide.", "Against the tabulated enthalpies of 26 whole reactions of 12 precursors (halides, carbonyls and RuO₄), for each molecule of precursor, the mean absolute error was 1.57 eV (47% of the mean size) in rev-vdW-DF2, 1.59 (47%) in r²SCAN+rVV10, 1.94 (57%) in optB88-vdW and 1.76 (52%) in RPBE. Every one was too far uphill in every method, so the methods' spread doesn't show this error. VASP repeated three of them in all but RPBE, and was a further 0.05 to 0.36 eV uphill (2% to 13% of the error). In rev-vdW-DF2, 93 differences between them of over 0.3 eV (5.1 on average) were 15% off, and 95% had the right sign. So rev-vdW-DF2 missed our pass mark (0.5 eV and 15%). For 3 that burn two precursors' ligands, the mean absolute error was 5.53 eV (8.9% of the mean size) in rev-vdW-DF2, 4.46 (7.1%) in r²SCAN+rVV10, 5.67 (9.1%) in optB88-vdW and 4.88 (7.8%) in RPBE. So rev-vdW-DF2 missed our pass mark (the same).", "Against 15 barriers of small molecules on Ru, Rh, Ir and NiAl, derived from measurements (three are those of functionals that match molecular beams, one of them RPBE), the mean absolute error was 0.41 eV (46% of the mean size) in rev-vdW-DF2, 0.50 (55%) in r²SCAN+rVV10, 0.35 (39%) in optB88-vdW and 0.16 (18%) in RPBE. On average rev-vdW-DF2 put the 7 from the gas 0.56 eV (77%) too low, the 5 splittings on the surface 0.29 eV (31%) too low and the 3 recombinations 0.28 eV (22%) too high. In rev-vdW-DF2, 29 differences between them of over 0.2 eV (0.87 on average) were 58% off, and 86% had the right sign. So rev-vdW-DF2 missed our pass mark (0.2 eV and 25%, with differences under 50% off and 85% right in sign). RPBE met it. Trends between faces are barely tested. No measured case had a halogen, a precursor or a large ligand, or was on Mo or a silicide.", "Against 9 binding energies of H, O and small molecules on Ru, Rh and Ir, derived from measurements, the mean absolute error was 0.33 eV (29% of the mean size) in rev-vdW-DF2, 0.49 (43%) in r²SCAN+rVV10, 0.33 (29%) in optB88-vdW and 0.29 (25%) in RPBE. In rev-vdW-DF2, all of them were too strong. RPBE's error is mostly that of NH₃ and two alkanes, which it binds too weakly or not at all. So rev-vdW-DF2 missed our pass mark (0.2 eV and 25%, with differences under 50% off and 85% right in sign). Trends between faces are barely tested. No measured case had a halogen, a precursor or a large ligand, or was on Mo or a compound."], "this_network": {"fragments": 78, "steps": {"with a saddle": 119, "with an estimated top": 1, "dropped, since a fragment of theirs falls apart by itself": 1}, "layers": 18}, "how_steps_are_given": "All are for the bare face, and count from reactants that lie apart, so crowding changes them. A rate is the constant times each reactant's coverage, and a landing's is for one site at its dose's pressure. The lists of fastest steps rank only scissions, chosen transfers and desorption, and not additions or most other reverse steps, which may be faster.", "cycle": {"simulation": "rev-vdW-DF2's at 400 °C", "outcome": "no growth of NbSi2, with solid SiC favoured", "route": "A closed route for one unit of film, which doesn't run at any useful rate. It's pieced together from the commonest steps in any of that simulation's cycles, with a preference for taking up a co-reactant and for ordinary by-products.", "net": {"reaction": "Nb(N(CH3)2)5(g) + 4 SiH3Cl(g) → NbSi2(s) + 5 CH3NCH2(g) + 2 SiCl2(g) + 17/2 H2(g)", "electronic energy, and free energy at 200, 300 and 400 °C with each gas at 1 bar, in eV": {"rev-vdW-DF2": [7.15, -0.87, -2.3, -3.75], "r²SCAN+rVV10": [8.63, 0.61, -0.82, -2.27], "optB88-vdW": [7.76, -0.27, -1.7, -3.14], "RPBE": [5.7, -2.33, -3.76, -5.2]}, "by_other_methods": {"about": "Enthalpy at 298 K, partly from measurement. The gases and the solid's free atoms are in each method, in Gaussians, with rev-vdW-DF2's vibrations. It has no spin–orbit coupling, whose lowering of a heavy atom would put deposition further downhill. No rate or simulation uses it. Against the tabulated enthalpies of 12 reductions of gaseous halides and oxides by H₂, the mean absolute error was 0.46 eV (20% of the mean size) in ωB97M-V, 0.55 (23%) in ωB97M(2) and 0.35 (15%) in CCSD(T). So ωB97M-V missed our pass mark (0.5 eV and 15%). On the 26 reactions by which the slabs' methods were checked, the mean absolute error was 0.72 eV (21% of the mean size) in ωB97M-V, 0.85 (25%) in ωB97M(2) and 0.32 (9.4%) in CCSD(T). On the 3 that burn ligands, the mean absolute error was 1.68 eV (2.7% of the mean size) in ωB97M-V, 1.68 (2.7%) in ωB97M(2) and 0.32 (2.1%) in CCSD(T) (on the 1 that gave a value). No scored case had Rh or Ir.", "enthalpy_at_25_°C_eV": {"CCSD(T)": 6.19, "ωB97M-V": 5.86, "ωB97M(2)": 6.46}}}, "doses": [{"dose": "Nb(N(CH3)2)5", "sum": "Nb(N(CH3)2)5(g) + 2 Si* → NbSi2(s) + 5 CH3NCH2(g) + 5/2 H2(g)", "steps": [{"step": "Nb(N(CH3)2)5(g) → Nb(N(CH3)2)5*", "rev-vdW-DF2": [-0.97, 0.0, 3.7, 3.6, 3.6], "r²SCAN+rVV10": [-1.0, 0.0, 3.7, 3.6, 3.6], "optB88-vdW": [-1.18, 0.0, 3.7, 3.6, 3.6], "RPBE": [0.63, 0.63, -9.2, -7.8, -6.8]}, {"step": "Nb(N(CH3)2)5* → Nb(CH3NCH2)(N(CH3)2)4* + H*", "rev-vdW-DF2": [-0.88, 0.3, 11.5, 11.8, 12.1], "r²SCAN+rVV10": [-1.14, 0.23, 12.2, 12.5, 12.7], "optB88-vdW": [-0.7, 0.35, 10.9, 11.4, 11.8], "RPBE": [0.17, 0.17, 7.7, 7.9, 8.2], "bonds_at_the_saddle": "C–H 1.52 Å", "log10_prefactor": 14.5}, {"step": "Nb(CH3NCH2)(N(CH3)2)4* → Nb(N(CH3)2)4* + CH3NCH2*", "rev-vdW-DF2": [-1.29, 0.74, 5.3, 6.7, 7.6], "r²SCAN+rVV10": [-1.33, 0.64, 6.3, 7.5, 8.3], "optB88-vdW": [-1.24, 0.76, 5.1, 6.5, 7.5], "RPBE": [-1.2, 0.85, 4.1, 5.7, 6.8], "bonds_at_the_saddle": "Nb–C 2.70 Å", "log10_prefactor": 13.1}, {"step": "Nb(N(CH3)2)4* → Nb(N(CH3)2)3* + N(CH3)2*", "rev-vdW-DF2": [-2.06, 0.31, 9.6, 10.2, 10.6], "r²SCAN+rVV10": [-2.14, 0.35, 9.2, 9.9, 10.3], "optB88-vdW": [-1.91, 0.32, 9.5, 10.1, 10.6], "RPBE": [-2.11, 0.43, 8.4, 9.2, 9.7], "bonds_at_the_saddle": "Nb–N 2.94 Å", "log10_prefactor": 12.9}, {"step": "Nb(N(CH3)2)3* → Nb(N(CH3)2)2* + N(CH3)2*", "rev-vdW-DF2": [-0.46, 2.8, 4.6, 5.8], "r²SCAN+rVV10": [-0.51, 0.99, 3.0, 4.7, 6.0], "optB88-vdW": [-0.39, 0.99, 2.9, 4.7, 6.0], "RPBE": [-0.35, 1.14, 1.4, 3.4, 4.8], "bonds_at_the_saddle": "Nb–N 3.99 Å", "log10_prefactor": 13.5}, {"step": "Nb(N(CH3)2)2* → Nb(N(CH3)2)* + N(CH3)2*", "rev-vdW-DF2": [-0.22, 0.57, 8.5, 9.5, 10.2], "r²SCAN+rVV10": [-0.26, 0.65, 7.7, 8.9, 9.7], "optB88-vdW": [-0.18, 0.57, 8.5, 9.6, 10.3], "RPBE": [-0.34, 0.39, 10.4, 11.1, 11.6], "bonds_at_the_saddle": "Nb–N 3.94 Å", "log10_prefactor": 14.6}, {"step": "Nb(N(CH3)2)* → Nb(CH3NCH2)* + H*", "rev-vdW-DF2": [0.17, 1.0, 3.6, 5.2, 6.3], "r²SCAN+rVV10": [0.16, 1.12, 2.3, 4.1, 5.4], "optB88-vdW": [0.19, 1.06, 3.0, 4.7, 5.9], "RPBE": [0.34, 1.16, 1.9, 3.8, 5.1], "bonds_at_the_saddle": "C–H 1.77 Å", "log10_prefactor": 14.0}, {"step": "Nb(CH3NCH2)* → Nb* + CH3NCH2*", "rev-vdW-DF2": [0.29, 1.19, -0.4, 1.7, 3.2], "r²SCAN+rVV10": [0.09, 1.23, -0.9, 1.3, 2.9], "optB88-vdW": [0.29, 1.19, -0.4, 1.7, 3.2], "RPBE": [0.66, 1.71, -6.0, -2.9, -0.7], "bonds_at_the_saddle": "Nb–N 2.58 Å", "log10_prefactor": 12.1}, {"step": "N(CH3)2* → CH3NCH2* + H*", "times": "3", "rev-vdW-DF2": [0.27, 1.36, 0.0, 2.3, 3.9], "r²SCAN+rVV10": [0.28, 1.52, -1.8, 0.8, 2.6], "optB88-vdW": [0.28, 1.45, -1.0, 1.4, 3.1], "RPBE": [0.38, 1.46, -1.1, 1.4, 3.1], "bonds_at_the_saddle": "C–H 1.50 Å", "log10_prefactor": 14.2}, {"step": "CH3NCH2* → CH3NCH2(g)", "times": "5", "rev-vdW-DF2": [1.84, 1.84, -0.5, 2.7, 5.0], "r²SCAN+rVV10": [1.97, 1.97, -1.9, 1.6, 4.0], "optB88-vdW": [1.84, 1.84, -0.5, 2.7, 5.0], "RPBE": [0.87, 0.87, 9.8, 11.3, 12.3], "log10_prefactor": 18.9}, {"step": "2 H* → H2*", "times": "5/2", "note": "Its top is the highest of several saddles.", "rev-vdW-DF2": [0.68, 1.35, -0.7, 1.9, 3.7], "r²SCAN+rVV10": [0.78, 1.51, -2.5, 0.4, 2.5], "optB88-vdW": [0.68, 1.31, -0.3, 2.2, 4.0], "RPBE": [0.61, 1.27, 0.1, 2.6, 4.3], "bonds_at_the_saddle": "H–H 0.77 Å", "log10_prefactor": 13.7}, {"step": "H2* → H2(g)", "times": "5/2", "rev-vdW-DF2": [0.23, 0.23, 13.0, 13.1, 13.1], "r²SCAN+rVV10": [0.3, 0.3, 12.4, 12.8, 13.1], "optB88-vdW": [0.16, 0.16, 13.0, 13.1, 13.1], "RPBE": [0.02, 0.02, 13.0, 13.1, 13.1], "log10_prefactor": 15.1}, {"step": "Nb* → Nb(s)", "reaction_energy_eV": {"rev-vdW-DF2": -0.3, "r²SCAN+rVV10": 0.05, "optB88-vdW": -0.34, "RPBE": -0.16}}, {"step": "1/2 Nb(s) + Si* → 1/2 NbSi2(s)", "times": "2", "reaction_energy_eV": {"rev-vdW-DF2": -0.68, "r²SCAN+rVV10": -0.78, "optB88-vdW": -0.56, "RPBE": -0.66}}]}, {"dose": "SiH3Cl", "sum": "4 SiH3Cl(g) → 2 SiCl2(g) + 6 H2(g) + 2 Si*", "steps": [{"step": "SiH3Cl(g) → SiH3Cl*", "times": "4", "rev-vdW-DF2": [-1.0, 0.0, 5.0, 5.0, 4.9], "r²SCAN+rVV10": [-1.03, 0.0, 5.0, 5.0, 4.9], "optB88-vdW": [-0.84, 0.0, 5.0, 5.0, 4.9], "RPBE": [-0.22, 0.0, 3.4, 3.1, 2.9]}, {"step": "SiH3Cl* → SiH2Cl* + H*", "times": "4", "rev-vdW-DF2": [-0.48, 0.02, 13.0, 13.1, 13.1], "r²SCAN+rVV10": [-0.57, 0.03, 13.0, 13.1, 13.1], "optB88-vdW": [-0.39, 0.03, 13.0, 13.1, 13.1], "RPBE": [-0.44, 0.02, 13.0, 13.1, 13.1], "bonds_at_the_saddle": "Si–H 1.93 Å", "log10_prefactor": 13.2}, {"step": "SiH2Cl* → SiHCl* + H*", "times": "4", "rev-vdW-DF2": [-0.38, 0.13, 12.3, 12.5, 12.7], "r²SCAN+rVV10": [-0.41, 0.16, 12.1, 12.3, 12.5], "optB88-vdW": [-0.38, 0.16, 12.1, 12.3, 12.5], "RPBE": [-0.46, 0.05, 13.0, 13.1, 13.1], "bonds_at_the_saddle": "Si–H 2.02 Å", "log10_prefactor": 13.7}, {"step": "SiHCl* → SiCl* + H*", "times": "4", "rev-vdW-DF2": [-0.41, 0.05, 12.8, 12.9, 12.9], "r²SCAN+rVV10": [-0.5, 0.04, 12.9, 13.0, 13.0], "optB88-vdW": [-0.42, 0.06, 12.8, 12.8, 12.9], "RPBE": [-0.32, 0.14, 11.9, 12.1, 12.3], "bonds_at_the_saddle": "Si–H 1.94 Å", "log10_prefactor": 13.3}, {"step": "SiCl* → Cl* + Si*", "times": "2", "rev-vdW-DF2": [-0.1, 0.69, 5.3, 6.6, 7.5], "r²SCAN+rVV10": [-0.1, 0.89, 3.1, 4.8, 5.9], "optB88-vdW": [-0.16, 0.71, 5.1, 6.4, 7.3], "RPBE": [0.0, 0.83, 3.8, 5.3, 6.4], "bonds_at_the_saddle": "Si–Cl 2.62 Å", "log10_prefactor": 12.6}, {"step": "SiCl* + Cl* → SiCl2*", "times": "2", "rev-vdW-DF2": [0.88, 1.09, 1.5, 3.5, 4.9], "r²SCAN+rVV10": [0.96, 1.26, -0.4, 2.0, 3.6], "optB88-vdW": [0.76, 1.07, 1.7, 3.7, 5.1], "RPBE": [0.69, 0.96, 2.9, 4.7, 5.9], "bonds_at_the_saddle": "Si–Cl 2.34 Å", "log10_prefactor": 13.1}, {"step": "SiCl2* → SiCl2(g)", "times": "2", "rev-vdW-DF2": [2.05, 2.05, -4.3, -0.7, 1.8], "r²SCAN+rVV10": [2.34, 2.34, -7.4, -3.3, -0.4], "optB88-vdW": [2.02, 2.02, -4.0, -0.4, 2.0], "RPBE": [1.42, 1.42, 2.5, 4.9, 6.5], "log10_prefactor": 17.3}, {"step": "2 H* → H2*", "times": "6", "values": "as above"}, {"step": "H2* → H2(g)", "times": "6", "values": "as above"}]}]}, "competing_reactions": {"fastest_steps_of_each_reactant_and_ligand": {"Nb(N(CH3)2)5*": [{"step": "Nb(N(CH3)2)5* → Nb(CH3NCH2)(N(CH3)2)4* + H*", "values": "as above"}, {"step": "Nb(N(CH3)2)5* → Nb(N(CH3)2)5(g)", "rev-vdW-DF2": [0.97, 0.97, 8.7, 10.4, 11.5], "r²SCAN+rVV10": [1.0, 1.0, 8.4, 10.1, 11.3], "optB88-vdW": [1.18, 1.18, 6.5, 8.5, 9.9], "RPBE": [-0.63, 0.0, 13.0, 13.1, 13.1], "log10_prefactor": 18.9}, {"step": "Nb(N(CH3)2)5* + H* → Nb(N(CH3)2)4* + HN(CH3)2*", "note": "Its top is the highest of several saddles.", "rev-vdW-DF2": [-1.81, 0.5, 7.2, 8.1, 8.8], "r²SCAN+rVV10": [-2.06, 0.45, 7.7, 8.6, 9.2], "optB88-vdW": [-1.61, 0.53, 6.9, 7.8, 8.5], "RPBE": [-1.13, 0.52, 7.0, 7.9, 8.6], "bonds_at_the_saddle": "Nb–N 2.19 Å, N–H 1.65 Å", "log10_prefactor": 12.5}], "SiH3Cl*": [{"step": "SiH3Cl* → SiH2Cl* + H*", "values": "as above"}, {"step": "SiH3Cl* → SiH3* + Cl*", "rev-vdW-DF2": [-0.61, 0.22, 10.1, 10.5, 10.8], "r²SCAN+rVV10": [-0.7, 0.23, 10.0, 10.4, 10.7], "optB88-vdW": [-0.69, 0.28, 9.5, 10.0, 10.4], "RPBE": [-0.53, 0.24, 10.0, 10.4, 10.7], "bonds_at_the_saddle": "Si–Cl 2.53 Å", "log10_prefactor": 12.5}, {"step": "SiH3Cl* → SiH3Cl(g)", "rev-vdW-DF2": [1.0, 1.0, 6.2, 8.0, 9.2], "r²SCAN+rVV10": [1.03, 1.03, 5.9, 7.7, 9.0], "optB88-vdW": [0.84, 0.84, 7.9, 9.4, 10.4], "RPBE": [0.22, 0.22, 13.0, 13.1, 13.1], "log10_prefactor": 16.8}], "N(CH3)2*": [{"step": "N(CH3)2* → CH3NCH2* + H*", "values": "as above"}]}, "the_precursor_alone": {"gases_given_off_less_taken_up_per_nm2": {"H2(g)": 6.3, "HCN(g)": 1.1, "Nb(N(CH3)2)5(g)": -0.53, "CH3NCH2(g)": 0.15, "HN(CH3)2(g)": 0.028, "C2H2(g)": 0.0056}, "left_on_each_nm2": {"Si*": 2.0, "N*": 1.3, "CHC*": 1.3, "C2*": 0.61}, "one_of_its_routes": "3/7 NbSi2(s) + Nb(N(CH3)2)5(g) → 2/7 Nb5Si3(s) + 5 CH3NCH2(g) + 5/2 H2(g)", "steps": [{"step": "Nb(N(CH3)2)5(g) → Nb(N(CH3)2)5*", "values": "as above"}, {"step": "Nb(N(CH3)2)5* → Nb(CH3NCH2)(N(CH3)2)4* + H*", "values": "as above"}, {"step": "Nb(CH3NCH2)(N(CH3)2)4* → Nb(N(CH3)2)4* + CH3NCH2*", "values": "as above"}, {"step": "Nb(N(CH3)2)4* → Nb(N(CH3)2)3* + N(CH3)2*", "values": "as above"}, {"step": "Nb(N(CH3)2)3* → Nb(N(CH3)2)2* + N(CH3)2*", "values": "as above"}, {"step": "Nb(N(CH3)2)2* → Nb(N(CH3)2)* + N(CH3)2*", "values": "as above"}, {"step": "Nb(N(CH3)2)* → Nb* + N(CH3)2*", "rev-vdW-DF2": [0.18, 1.05, 0.4, 2.4, 3.8], "r²SCAN+rVV10": [-0.04, 1.16, -0.7, 1.5, 3.0], "optB88-vdW": [0.2, 1.05, 0.4, 2.4, 3.8], "RPBE": [0.62, 1.29, -2.1, 0.3, 2.0], "bonds_at_the_saddle": "Nb–N 3.98 Å", "log10_prefactor": 11.7}, {"step": "N(CH3)2* → CH3NCH2* + H*", "times": "4", "values": "as above"}, {"step": "CH3NCH2* → CH3NCH2(g)", "times": "5", "values": "as above"}, {"step": "2 H* → H2*", "times": "5/2", "values": "as above"}, {"step": "H2* → H2(g)", "times": "5/2", "values": "as above"}, {"step": "Nb* → Nb(s)", "values": "as above"}, {"step": "5/7 NbSi2(s) → 1/7 Nb5Si3(s) + Si*", "times": "2", "reaction_energy_eV": {"rev-vdW-DF2": 0.27, "r²SCAN+rVV10": 0.28, "optB88-vdW": 0.15, "RPBE": 0.23}}, {"step": "1/2 Nb(s) + Si* → 1/2 NbSi2(s)", "times": "2", "values": "as above"}]}, "by_thermodynamics": {"Nb(N(CH3)2)5": {"reaction": "17/4 NbSi2(s) + Nb(N(CH3)2)5(g) → 5/4 Si3N4(s) + 21/4 NbC(s) + 19/4 SiC(s) + 15 H2(g)", "electronic energy, and free energy at 200, 300 and 400 °C with each gas at 1 bar, in eV": {"rev-vdW-DF2": [-7.6, -18.1, -19.61, -21.15], "r²SCAN+rVV10": [-8.09, -18.6, -20.1, -21.64], "optB88-vdW": [-9.09, -19.6, -21.1, -22.64], "RPBE": [-3.12, -13.63, -15.13, -16.67]}}, "SiH3Cl": {"reaction": "SiH3Cl(g) → 3/4 Si(s) + 1/4 SiCl4(g) + 3/2 H2(g)", "electronic energy, and free energy at 200, 300 and 400 °C with each gas at 1 bar, in eV": {"rev-vdW-DF2": [-0.21, -0.53, -0.59, -0.65], "r²SCAN+rVV10": [-0.18, -0.5, -0.56, -0.62], "optB88-vdW": [-0.17, -0.5, -0.56, -0.62], "RPBE": [-0.01, -0.33, -0.39, -0.45]}}}, "decomposition_in_the_gas": {"method": "Single points in Gaussian bases in our DFT code, on PBE0-D3(BJ) structures, for the single steps that a search with the learned potential OrbMol-v2 found likeliest. Saddles have transition-state theory's rates, and bonds that break without one a ceiling, from rejoining at every collision. Surfaces, chains and routes of several steps aren't counted, and can be far faster. Against 5 measured rates of silanes' and aluminium alkyls' eliminations at high pressure, the rates were off by a mean factor of 18.1 in ωB97M-V, 19.8 in PBE0-D3(BJ) and 86.0 in r²SCAN-D4. So ωB97M-V missed our pass mark (tenfold, with differences under 50% off and 85% right in sign). No transition metal's rate was checked, nor the slowing at low pressure. These rates aren't in the simulation.", "Nb(N(CH3)2)5": {"fastest_at_400_°C": "Nb(N(CH3)2)5 → Nb(N(CH3)2)4 + N(CH3)2", "log10 of a ceiling on the calculated channels' forward rate per second at 200, 300 and 400 °C": {"ωB97M-V": [-1.1, 2.0, 4.5], "PBE0-D3(BJ)": [0.4, 2.9, 5.1], "r²SCAN-D4": [0.0, 2.4, 4.3], "ωB97M(2)": [-1.1, 1.4, 3.3]}}, "SiH3Cl": {"fastest_at_400_°C": "SiH3Cl → SiHCl + H2", "log10 of the calculated channels' forward rate per second at 200, 300 and 400 °C": {"ωB97M-V": [-16.1, -11.2, -7.7], "PBE0-D3(BJ)": [-14.9, -10.2, -6.9], "r²SCAN-D4": [-14.4, -9.8, -6.6], "ωB97M(2)": [-17.2, -12.1, -8.5], "CCSD(T)": [-16.5, -11.5, -8.0]}}}}, "simulated_growth": {"about": "Simulated every 25 °C. Growth is the metal's atoms a nm² in the last cycle, and counts from 0.15. That deposit may then still be changing, by tenfold or more. What one reactant deposits otherwise is named at about that share, and etching is a net loss of the metal. Such rates assume an endless supply of gas. Self-limited growth needn't be saturated, since the cycle may clear the residues that stop a reactant by itself. A window is where growth is self-limited, the metal's share of the deposit is within 9 at.% of the film's, the precursor doesn't go on depositing with its residues, and no foreign solid is named. One is named only if it's favoured at the end of every dose (in unlimited growth, of the precursor's), among the elements and the incomplete set of compounds, nearly all binary, that were calculated. The face also has to hold over one atom a nm² of each of its foreign elements, even if only in whole ligands, so a solid may be favoured within a window too. Of several, the one that gains most for each of its atoms is named, though another may be more stable. All four functionals put every checked deposition from a halide, a carbonyl or RuO4 too far uphill, by about half of its enthalpy's mean size, so a lack of growth, or etching, may be false even where they agree.", "doubt": "Any metal from the precursor by itself grows at this compound face's rates, though it would soon cover the face, so such growth may be false. The precursor's carbon has no sink in the model's main runs, so any that stays shuts the face, and limits the growth by assumption. A lack of deposition by the precursor alone, or a window's upper end, is therefore no sign that it's stable. In the other limit, if its carbon can also become graphite with no barrier, which may be too easy, the precursor alone first goes on depositing at 475 °C in rev-vdW-DF2. Near or below the simulated amounts of NH*, N*, Si* and SiCl*, DFT's layers rebuild the face or react, so their saturation is unsure, and a real face may go on reacting.", "rev-vdW-DF2": {"Nb in a cycle": [0, 0, 0, 0, 0.0085, 0.011, 0.035], "Si in a cycle": [0, 0, 0, 0, 0.017, 0.021, 0.069], "Nb from the precursor alone, with no sink for its carbon": [0.013, 0, 0, 0, 0.0066, 0.01, 0.029], "Nb from the precursor alone, if its residues can form solids, and its carbon graphite, with no barrier": [0.014, 0, 0.0096, 0, 0, 0.019, 0.055], "still_changing_in_the_last_cycle": "100 and 300 to 325 °C", "C left in broken ligands by its first dose": [11, 12, 11, 8.0, 5.1, 4.0, 3.8], "at_400_°C_where_the_cycles_give_no_growth": {"left_on_each_nm2": {"Si*": 16, "CHC*": 2.1, "C2*": 1.1}, "most_limiting_step": "C2H2* → C2H2(g), in the dose and purge of Nb(N(CH3)2)5. Its barrier on the bare face is 2.67 eV. Made ten times faster both ways, it raises the growth a few cycles later from 0.035 to 0.1, the most of 26 tried that pile up no residue."}}, "r²SCAN+rVV10": {"°C": [100, 150, 200, 250, 300, 350, 400], "Nb in a cycle": [0, 0, 0, 0.0054, 0.025, 0.037, 0.11], "Si in a cycle": [0.0065, 0.0072, 0.0068, 0.011, 0.049, 0.073, 0.22], "Nb from the precursor alone, with no sink for its carbon": [0, 0.017, 0, 0, 0.018, 0.02, 0.087], "the same if its residues can form solids": [0, 0.018, 0, 0, 0, 0.025, 0.15], "Nb from the precursor alone, if its residues can form solids, and its carbon graphite, with no barrier": [0, 0.018, 0, 0.012, 0.029, 0.095, 0.21], "earlier_cycles_that_did_grow_where_the_last_doesn't,_if_ten_or_more": {"375 °C": 10, "400 °C": 10}, "C left in broken ligands by its first dose": [12, 13, 13, 13, 9.3, 4.9], "at_400_°C_where_the_cycles_give_no_growth": {"left_on_each_nm2": {"Si*": 16, "CHC*": 2.9, "C2*": 0.28}, "most_limiting_step": "CH3NCH2* → CH3NCH2(g), in the dose and purge of Nb(N(CH3)2)5. Its barrier on the bare face is 1.97 eV. Made ten times faster both ways, it raises the growth a few cycles later from 0.11 to 0.21, the most of 26 tried that pile up no residue."}}, "optB88-vdW": {"°C": [100, 150, 200, 250, 300, 350, 400], "Nb in a cycle": [0, 0.0062, 0, 0, 0.02, 0.036, 0.13], "Si in a cycle": [0.0066, 0.012, 0, 0.0075, 0.04, 0.072, 0.26], "Nb from the precursor alone, with no sink for its carbon": [0.014, 0, 0, 0, 0.013, 0.03, 0.11], "the same if its residues can form solids": [0.015, 0, 0, 0, 0.0064, 0.073, 0.19], "Nb from the precursor alone, if its residues can form solids, and its carbon graphite, with no barrier": [0.015, 0, 0.019, 0.0079, 0.02, 0.088, 0.21], "still_changing_in_the_last_cycle": "100 and 300 to 325 °C", "earlier_cycles_that_did_grow_where_the_last_doesn't,_if_ten_or_more": {"400 °C": 11}, "C left in broken ligands by its first dose": [12, 13, 12, 13, 8.8, 4.7, 3.9], "at_400_°C_where_the_cycles_give_no_growth": {"left_on_each_nm2": {"Si*": 16, "CHC*": 2.4, "C2*": 0.7}, "most_limiting_step": "CH3NCH2* → CH3NCH2(g), in the dose and purge of Nb(N(CH3)2)5. Its barrier on the bare face is 1.84 eV. Made ten times faster both ways, it raises the growth a few cycles later from 0.13 to 0.35, the most of 25 tried that pile up no residue."}}, "RPBE": {"°C": [100, 150, 200, 250, 300, 350, 400], "Nb in a cycle": [0, 0, 0, 0, 0, 0, 0], "Si in a cycle": [0, 0, 0, 0, 0, 0, 0], "Nb from the precursor alone, with no sink for its carbon": [0, 0, 0, 0, 0, 0, 0], "Nb from the precursor alone, if its residues can form solids, and its carbon graphite, with no barrier": [0, 0, 0, 0, 0, 0, 0], "C left in broken ligands by its first dose": [0, 0, 0, 0, 0, 0, 0], "at_400_°C_where_the_cycles_give_no_growth": {"left_on_each_nm2": {"Si*": 16}}}, "rev-vdW-DF2, if every adsorbate crowds every other": {"50 to 75 °C": "no growth of NbSi2, with solid Si3N4 favoured", "100 to 200 °C": "no growth of NbSi2", "225 to 325 °C": "no growth of NbSi2, with solid Si3N4 favoured", "350 to 650 °C": "no growth of NbSi2"}, "rev-vdW-DF2, if a metal atom can join or leave the film with one halogen, as at a kink": {"50 to 175 °C": "no growth of NbSi2, with solid Si3N4 favoured", "200 to 450 °C": "no growth of NbSi2, with solid SiC favoured", "475 to 650 °C": "unlimited growth, with solid SiC favoured; the precursor by itself deposits more if its residues can form NbC"}}, "one_simulated_cycle": {"about": "Only the largest amounts are given.", "doses": [{"dose": "Nb(N(CH3)2)5", "gases_given_off_less_taken_up": {"CH3NCH2(g)": 0.13, "H2(g)": 0.12, "HCN(g)": 0.041, "Nb(N(CH3)2)5(g)": -0.035, "C2H2(g)": 0.012}, "left_after_its_purge": {"Si*": 16, "CHC*": 2.2, "C2*": 1.0}, "change_in_solids": {"NbSi2(s)": 0.035}}, {"dose": "SiH3Cl", "gases_given_off_less_taken_up": {"H2(g)": 0.25, "SiH3Cl(g)": -0.14, "SiCl2(g)": 0.069, "C2H2(g)": 0.011, "HCN(g)": 0.0061}, "left_after_its_purge": {"Si*": 16, "CHC*": 2.1, "C2*": 1.1}, "change_in_solids": {}}]}, "simulated_window_up_to_400_°C": {"rev-vdW-DF2": "none", "r²SCAN+rVV10": "none", "optB88-vdW": "none", "RPBE": "none", "agreement": "No functional has one.", "rev-vdW-DF2, if every adsorbate crowds every other": "none", "rev-vdW-DF2, if a metal atom can join or leave the film with one halogen, as at a kink": "none"}}